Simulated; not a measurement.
{"formula": "C14H12Cl6Si2", "space_group": "P-1", "property": "effective masses", "method": {"name": "r²SCAN+rVV10 without spin–orbit coupling or phonons, as the bare bands' conductivity masses, averaged over each edge's carriers at 300 K", "program": "The DFT code and BoltzTraP2 26.3.1"}, "notes": ["A carrier's mass is the harmonic mean over directions.", "The distance to the next band is the least at one k-point, among the states within 0.1 eV of the edge.", "Values are capped at 50 mₑ. A heavier mass is only rough, and the interpolation's noise can make it far too light.", "Coordinates of k are in the reciprocal axes of the conventional cell.", "The remaining notes are on the crystal's structure and ground state.", "In a crystal of molecules, the gap in r²SCAN+rVV10 was typically 35 to 45% narrower than by G₀W₀ in our tests."], "caution": "Some of these results are doubtful; see the notes after them.", "values": {"electron_mass_mₑ": 2.9, "electron_masses_by_direction_mₑ": {"at 4° from [110]": 2.0, "at 4° from [1−11]": 2.5, "at 29° from [10−1]": 7.0}, "electron_density_of_states_mass_mₑ": 3.2, "effective_density_of_conduction_states_at_300_K_per_cm3": 1.4e+20, "conduction_bottom_at": "zone-boundary point k = (0, 0, 0.5)", "distance_to_the_next_conduction_band_eV": 0.1, "hole_mass_mₑ": 7.7, "hole_masses_by_direction_mₑ": {"at 18° from b": 4.2, "at 17° from [10−1]": 7.6, "at 24° from a": "over 50"}, "hole_density_of_states_mass_mₑ": 8.9, "effective_density_of_valence_states_at_300_K_per_cm3": 6.7e+20, "valence_top_at": "zone-boundary point k = (0.5, 0, 0)", "distance_to_the_next_valence_band_eV": 0.12}, "structure": {"cell": {"a": 6.306, "b": 8.55, "c": 9.341, "alpha": 80.64, "beta": 70.75, "gamma": 68.39}, "sites": [["Si", "2i", 0.1501, 0.1946, 0.3422], ["C", "2i", 0.0409, 0.1726, 0.866], ["C", "2i", 0.0472, 0.0688, 0.7637], ["C", "2i", 0.1143, 0.9879, 0.4305], ["C", "2i", 0.1274, 0.8813, 0.3113], ["C", "2i", 0.14, 0.6722, 0.1051], ["C", "2i", 0.3122, 0.7276, 0.2781], ["C", "2i", 0.3177, 0.6232, 0.1765], ["H", "2i", 0.1423, 0.5901, 0.0271], ["H", "2i", 0.1782, 0.1325, 0.9227], ["H", "2i", 0.1916, 0.9491, 0.741], ["H", "2i", 0.2711, 0.9251, 0.4716], ["H", "2i", 0.4503, 0.6884, 0.3345], ["H", "2i", 0.4597, 0.5026, 0.1539], ["Cl", "2i", 0.1643, 0.6382, 0.6861], ["Cl", "2i", 0.268, 0.3017, 0.4663], ["Cl", "2i", 0.3965, 0.161, 0.1329]], "relaxed_in": "r²SCAN+rVV10", "starting_structure": "a measured one from the Crystallography Open Database"}, "ground_state": {"method": "r²SCAN+rVV10", "program": "dft", "energy_above_hull_meV_per_atom": 112, "magnetic_order": "none"}, "notes_on_the_results": {"notes": ["Holes, whose edge lies at the zone-boundary point k = (0.5, 0, 0): 4.22 mₑ at 18° from b, 7.62 at 17° from [10−1] and 52 at 24° from a, with a harmonic mean of 7.74. Their density-of-states mass, with all bands and valleys, is 8.92 mₑ. At the edge's own wavevector, the next band lies 0.28 eV lower. Among the states within 0.1 eV of the edge, that vertical distance falls to about 0.12 eV.", "The remaining notes are on the crystal's structure and ground state.", "Its volume ends 6% smaller than in the measured structure from which it began. The calculation leaves out thermal and zero-point expansion."], "on_the_method": {"known_error": "We have no test on crystals of molecules or on bands as narrow as its holes', whose masses depend strongly on the functional, and whose real carriers often hop as small polarons."}}, "run_times": {"this_property": ["r²SCAN+rVV10 single point with band energies, 5 runs (34 atoms, 24 k-points): from 15 s (bands at 76 k-points) to 32 s (bands at 302 k-points) on 16 vCPUs, summing to 1.8 min.", "BoltzTraP2, band interpolation and Boltzmann transport (34 atoms, 8 bands, 445 irreducible k-points): 8 s on 4 vCPUs (Intel Xeon).", "Together these used 30 vCPU-minutes."]}}